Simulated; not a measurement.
{"formula": "Mg2In3Bi4", "space_group": "C2/m", "property": "plasma frequency and Fermi velocity", "method": {"name": "r²SCAN+rVV10", "program": "The DFT code and BoltzTraP2 26.3.1", "known_error": "In our tests on 28 metals, its plasma frequencies missed the measured ones by 13% in the median and were mostly too high, most of all in the magnets Fe and FeSn, at 1.7 and 2.6 times the measured."}, "notes": ["BoltzTraP2 interpolated the bands from 574 irreducible k-points. The sums over the Fermi surface are at 300 K, without spin–orbit coupling. The plasma frequency is Drude's, unscreened. All electrons are taken to have one mean free path λ, which isn't calculated. Correlations that make electrons heavier are left out."], "values": {"plasma_frequency_eV": 4.5, "rms_fermi_velocity_1e5_m_per_s": 8.24, "resistivity_times_mean_free_path_1e-16_ohm_m2": 22.8, "lowest_plasma_frequency_eV": 2.77, "highest_plasma_frequency_eV": 6.45, "resistivity_times_mean_free_path_along_best_axis_1e-16_ohm_m2": 12.6, "resistivity_times_mean_free_path_along_worst_axis_1e-16_ohm_m2": 44.2}, "structure": {"cell": {"a": 17.07, "b": 3.356, "c": 11.149, "beta": 125.92}, "sites": [["Mg", "4i", 0.2904, 0, 0.9228], ["In", "2a", 0, 0, 0], ["In", "4i", 0.3835, 0, 0.4504], ["Bi", "4i", 0.0799, 0, 0.7996], ["Bi", "4i", 0.3275, 0, 0.6994]], "relaxed_in": "r²SCAN+rVV10", "starting_structure": "a calculated one from the Alexandria database"}, "ground_state": {"method": "r²SCAN+rVV10", "program": "dft", "energy_above_hull_meV_per_atom": 127, "magnetic_order": "none"}, "notes_on_the_results": {"notes": ["The plasma frequency is 6.45 eV along b, 3.38 at 18° from the normal to the bc plane and 2.77 at 18° from c, with a root mean square of 4.50. On their own k-mesh, these sums have 0.33 states per eV and atom at the Fermi level.", "The resistivity times λ is 12.6 × 10⁻¹⁶ Ω m² along b, 33.7 normal to the bc plane and 44.2 along c, with a harmonic mean of 22.8."]}, "run_times": {"this_property": ["r²SCAN+rVV10 single point with band energies, 5 runs (9 atoms, 192 k-points): from 16 s (bands at 95 k-points) to 32 s (bands at 574 k-points) on 16 vCPUs (Intel Xeon), summing to 1.9 min.", "BoltzTraP2, band interpolation and Boltzmann transport, 3 runs (9 atoms, 7 bands): from 8 s (95 irreducible k-points) to 10 s (221 irreducible k-points) on 4 vCPUs (Intel Xeon), summing to 27 s.", "Together these used 32 vCPU-minutes."]}}